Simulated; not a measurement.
{"formula": "UHBr2", "space_group": "R3m", "property": "altermagnetism and spin splitting", "method": {"name": "r²SCAN+rVV10", "program": "dft", "known_error": "Its classing of a given order agreed with a second analysis for all 137 antiferromagnets in our tests, so it is as sure as the calculated order and structure."}, "notes": ["These values belong to the calculated collinear order, which may well not be the real one, and another order would have others.", "The values leave out spin–orbit coupling.", "The remaining notes are on the crystal's structure and ground state.", "A partly filled 5f shell has several states in r²SCAN, and a calculation can end in one that is up to 0.1 eV per atom above the lowest, with another gap and another ranking of the magnetic orders.", "The moments on uranium are the spins alone, without the orbital moment, which opposes the spin and is usually as large or larger. The real moments on uranium, and their order, may be quite different, or they may vanish.", "r²SCAN puts the filled 5f levels of uranium too high and the empty ones too low, so the real gap may be much wider than r²SCAN's, as it was by 1.5 to 2 eV in our tests of three dioxides.", "With spin–orbit coupling a gap in r²SCAN+rVV10 is usually too narrow, so it needn't be nearer the real one than the gap without.", "r²SCAN+rVV10 can choose the wrong magnetic order, or give one to a crystal that really has none."], "caution": "The crystal's structure or ground state is in some doubt; see the notes after the results.", "values": {"is_altermagnet": false, "largest_spin_moment_within_a_sphere_μB": 2.31}, "structure": {"cell": {"a": 3.973, "c": 21.107}, "sites": [["U", "3a", 0, 0, 0], ["H", "3a", 0, 0, 0.3334], ["Br", "3a", 0, 0, 0.5737], ["Br", "3a", 0, 0, 0.7596]], "relaxed_in": "r²SCAN+rVV10", "starting_structure": "a calculated one from the Alexandria database"}, "ground_state": {"method": "r²SCAN+rVV10", "program": "dft", "energy_above_hull_meV_per_atom": 0, "magnetic_order": "antiferromagnetic"}, "notes_on_the_results": {"notes": ["In the calculated order, spins are opposed in 2/3 of the U–U pairs at 3.97 Å. The real crystal's pattern can be another.", "It isn't an altermagnet, since a translation takes one spin's atoms to the other's, which makes the two spins' bands the same at every k-point. None of the orders that were searched is one.", "The remaining notes are on the crystal's structure and ground state.", "In its magnetic order, a distortion shifts atoms by up to 0.02 Å, which is averaged out in the structure that is given."]}}